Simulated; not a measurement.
{"formula": "La8Co2In", "space_group": "C2/m", "property": "relaxed structure and formation energy", "method": {"name": "r²SCAN", "program": "dft", "known_error": "On magnetic metals in our tests, it missed measured formation enthalpies by 0.08 eV per atom and volumes by 2% on average. Its competing phases and elements may have used any of our builds. Put on one zero, their energies agreed within 0.13 meV per atom in nine of ten, but about one magnetic run in fifty ended in another state."}, "notes": ["A learned potential took the relaxation's first steps, and DFT finished it. No distortion of lower symmetry was looked for, except any that an order of spins or orbitals brings, so the crystal may be unstable against one.", "The hull is built from a list of measured and predicted phases of these elements, in the same method. Most of those were relaxed by a learned potential and then loosely by DFT, which in a few left the potential's cell as it was.", "In our tests the cohesive energies of 22 transition metals missed by 0.4 eV per atom on average, and a compound carries its elements' errors in proportion.", "The states at the Fermi level are averaged over about 0.1 eV.", "A label such as La1 counts that element's sites, in the structure's order.", "The formation energy is relative to double hcp La, ferromagnetic fcc Co (lower in r²SCAN than its usual form) and tetragonal In.", "Our list of phases has no other structure of this formula, so none was compared.", "r²SCAN puts the magnetic metals Cr, Fe and Co too low in energy beside many of their compounds, so one that has been made can seem unstable, most of all where that element is among its competing phases. In our tests, the formation energies of CoSb, Co₂P, Zr₂Co, HfCo₂, FeGe, FeSi and Cr₃Si lay about 0.1 to 0.2 eV per atom above measured ones, but those of Pt's alloys with Cr or Fe (CrPt₃, FePt, FePt₃ and Fe₃Pt) lay about as far below."], "caution": "Some of these results are doubtful; see the notes after them.", "structure": {"cell": {"a": 18.316, "b": 5.133, "c": 7.973, "beta": 118.29}, "sites": [["La", "4i", 0.1013, 0, 0.4911], ["La", "4i", 0.1915, 0, 0.017], ["La", "4i", 0.3183, 0, 0.6852], ["La", "4i", 0.4501, 0, 0.2378], ["Co", "4i", 0.3116, 0, 0.374], ["In", "2a", 0, 0, 0]], "relaxed_in": "r²SCAN", "before_relaxation": {"source": "a calculated one from the Alexandria database", "space_group": "C2/m", "cell": {"a": 9.166, "b": 14.196, "c": 5.244, "beta": 100.7}, "sites": [["La", "4g", 0, 0.2643, 0], ["La", "4i", 0.3961, 0, 0.2147], ["La", "8j", 0.192, 0.128, 0.5523], ["Co", "4h", 0, 0.3022, 0.5], ["In", "2a", 0, 0, 0]]}}, "values": {"formation_energy_eV_per_atom": -0.12, "energy_above_hull_meV_per_atom": 63, "cohesive_energy_eV_per_atom": 4.06, "band_gap_eV": 0.0, "states_at_fermi_level_per_eV_per_atom": 0.95, "unenhanced_sommerfeld_coefficient_mJ_per_K2_per_mol_of_atoms": 2.23, "density_g_per_cm3": 6.76, "volume_Å3_per_atom": 30.0, "magnetic_order": "antiferromagnetic", "kind_of_order_is_decided_in_this_method": true, "net_moment_μB_per_formula_unit": 0.0, "dimensions_of_bonding": 3, "is_polar": false, "nearest_neighbours_Å": {"La–Co": 2.42, "La–In": 3.45}, "neighbours": {"La1": "2 Co at 2.94 Å (121° apart), 1 In at 3.45 Å and 9 La at 3.52 to 3.78 Å", "La2": "1 Co at 2.65 Å, 7 La at 3.43 to 3.71 Å and 1 In at 3.45 Å", "La3": "3 Co (1 at 2.42 and 2 at 3.38 Å), 9 La at 3.52 to 3.99 Å and 2 In at 4.01 Å", "La4": "1 Co at 3.20 Å, 9 La at 3.53 to 3.99 Å and 2 In at 3.56 Å [1 more Co at 3.98 Å]", "Co": "7 La at 2.42 to 3.38 Å", "In": "12 La (4 at 3.45, 4 at 3.56 and 4 at 4.01 Å) [cuboctahedron]"}, "lowest_mixture_of_other_formulas": [{"formula": "La4Co", "space_group": "I4_1/amd", "share_of_atoms": 0.556, "formation_energy_eV_per_atom": -0.05, "structure_is_from": "Alexandria"}, {"formula": "La8CoIn3", "space_group": "P6_3mc", "share_of_atoms": 0.364, "formation_energy_eV_per_atom": -0.41, "structure_is_by_analogy": true}, {"formula": "LaCo", "space_group": "P6_3/mmc", "share_of_atoms": 0.081, "formation_energy_eV_per_atom": -0.07, "structure_is_from": "our own calculations"}], "energy_above_that_mixture_meV_per_atom": 63}, "notes_on_the_results": {"notes": ["DFT often gives a metal weak moments that the real one lacks, so this one's may not be real.", "Against the structure on which the magnetic orders were first compared, the lowest one's relaxation strains the crystal by up to 11.8% and shifts atoms by up to 0.99 Å."]}, "run_times": {"relaxation_and_ground_state": ["The learned potential PET-OMat, first guess at the structure, which DFT may not use (11 atoms): 12 s on 4 vCPUs (AMD EPYC).", "r²SCAN single point (11 atoms, 36 k-points, spin-polarised): 24 s on 4 vCPUs (AMD EPYC).", "r²SCAN single point, 45 runs: from 23 s (11 atoms, 160 k-points, light settings) to 6.2 min (22 atoms, 180 k-points, spin-polarised) on 16 vCPUs, summing to 66 min.", "r²SCAN relaxation, 11 runs: from 46 s (11 atoms, 128 k-points, 9 steps) to 30 min (22 atoms, 180 k-points, spin-polarised, 33 steps) on 16 vCPUs, summing to 68 min.", "r²SCAN single point with band energies (22 atoms, 180 k-points, bands at 224 k-points, spin-polarised): 8.9 min on 16 vCPUs (AMD EPYC).", "Together these used 38 vCPU-hours."]}}